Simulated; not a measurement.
{"formula": "RbPbIBr2", "space_group": "P4/mbm", "property": "orbital make-up of the electronic states", "method": {"name": "r²SCAN+rVV10, with Löwdin's projections of the states", "program": "our DFT code", "known_error": "In our tests on 61 crystals, our DFT code and VASP agreed within 0.05 eV on a centre and 1 point on a share nine times in ten, but another choice of orbitals often changes a share by 10 to 60% of itself, and typically moves a centre by 0.1 eV, or by 0.3 for an early metal's d and 0.7 for a metal's p."}, "notes": ["Our DFT code projects the states on free atoms' orbitals, made orthogonal by Löwdin's method, and our own script averages over energy, so counts and shares are approximate.", "A shell's centre is the mean energy of the middle 80% of its filled states, over all its element's atoms, and its marks are the means around their 10% and 90% points. Its count includes its share of the bonds, so a formally empty shell has one too.", "Energies are from the valence-band top, and states are counted down to −17 eV. A shell may have gaps between its marks, so its centre is a mean and needn't be a level. Weight in a distant band can pull a mark far out, and the centre too.", "The shares of the highest filled and the lowest empty state are means over any states that are degenerate with them. Those within 0.3 eV can differ, since a flatter band nearby can outweigh that state.", "The rest of the states lies in shells that aren't named, such as most elements' outer s, or in no orbital, as between the atoms. Most metals' empty p shells aren't projected on, so their neighbours' counts and shares take in part of that weight.", "These states are calculated without spin–orbit coupling, which would split Br 4p, I 5p, Pb 6p and Rb 4p.", "The remaining notes are on the crystal's structure and ground state.", "Without spin–orbit coupling, the gap in r²SCAN+rVV10 of a compound of Pb, Bi or Po can be far wider than the real one, as it is in PbTe and Bi₂Te₃.", "With spin–orbit coupling a gap in r²SCAN+rVV10 is usually too narrow, so it needn't be nearer the real one than the gap without."], "structure": {"cell": {"a": 7.981, "c": 6.326}, "sites": [["Rb", "2c", 0, 0.5, 0.5], ["Pb", "2a", 0, 0, 0], ["I", "2b", 0, 0, 0.5], ["Br", "4g", 0.1664, 0.6664, 0]], "relaxed_in": "r²SCAN+rVV10", "starting_structure": "a calculated one, made by putting other elements into a structure from the Materials Project or the Crystallography Open Database and relaxing it with the learned potential PET-OMat"}, "values": {"filled_shells": {"Rb 4p": {"electrons_per_atom": 6.0, "centre_eV": -10.83, "lower_mark_eV": -10.9, "upper_mark_eV": -10.8}, "Pb 6s": {"electrons_per_atom": 2.0, "centre_eV": -7.19, "lower_mark_eV": -9.2, "upper_mark_eV": -1.3}, "Pb 6p": {"electrons_per_atom": 1.5, "centre_eV": null, "lower_mark_eV": null, "upper_mark_eV": -2.2}, "I 5p": {"electrons_per_atom": 5.4, "centre_eV": -2.05, "lower_mark_eV": -3.4, "upper_mark_eV": -1.4}, "Br 4p": {"electrons_per_atom": 5.5, "centre_eV": -2.27, "lower_mark_eV": -3.6, "upper_mark_eV": -1.3}}, "shares_within_0.3_eV_of_the_valence_band_top_percent": {"Br 4p": 45, "Pb 6s": 26, "I 5p": 24, "Pb 6p": 4, "the rest": 1}, "shares_within_0.3_eV_of_the_conduction_band_bottom_percent": {"Pb 6p": 81, "I 5p": 3, "Br 4p": 2, "Pb 6s": 1, "the rest": 13}, "shares_of_the_highest_filled_state_percent": {"Br 4p": 45, "Pb 6s": 28, "I 5p": 26}, "shares_of_the_lowest_empty_state_percent": {"Pb 6p": 86, "the rest": 14}}, "ground_state": {"method": "r²SCAN+rVV10", "program": "our DFT code", "energy_above_hull_meV_per_atom": 41, "magnetic_order": "none"}, "notes_on_the_results": {"notes": ["Part of Pb 6p lies far down, among the s bands, which pull its lower mark down to −13.8 eV, and can pull its centre too, which comes out at −4.46 eV, so neither is given as a value.", "The highest energy at which Rb 4p holds most of the states is −10.73 eV, and the next band begins 2.05 eV above that."]}, "run_times": {"this_property": ["Our DFT code, r²SCAN+rVV10 single point with density of states (10 atoms, 4×4×4 k-mesh, 441-point k-mesh for the density of states): 26 s on 16 vCPUs (Intel Xeon)."]}}